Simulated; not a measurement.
{"formula": "Fe8RuS8", "space_group": "Fm-3m", "property": "relaxed structure and formation energy", "method": {"name": "r²SCAN", "program": "dft", "known_error": "On magnetic metals in our tests, it missed measured formation enthalpies by 0.08 eV per atom and volumes by 2% on average. Its competing phases and elements may have used any of our builds. Put on one zero, their energies agreed within 0.13 meV per atom in nine of ten, but about one magnetic run in fifty ended in another state."}, "notes": ["The hull is built from a list of measured and predicted phases of these elements, in the same method. Most of those were relaxed by a learned potential and then loosely by DFT, which in a few left the potential's cell as it was.", "In our tests the cohesive energies of 22 transition metals missed by 0.4 eV per atom on average, and a compound carries its elements' errors in proportion.", "The states at the Fermi level are averaged over about 0.1 eV.", "A label such as S1 counts that element's sites, in the structure's order.", "Our list of phases has no other structure of this formula, so none was compared.", "r²SCAN can give a metal moments that are too large, or that the real one lacks, and can choose the wrong order."], "structure": {"cell": {"a": 10.339}, "sites": [["Fe", "32f", 0.3759, 0.3759, 0.3759], ["Ru", "4a", 0, 0, 0], ["S", "8c", 0.25, 0.25, 0.25], ["S", "24e", 0.2347, 0, 0]], "relaxed_in": "r²SCAN", "before_relaxation": {"source": "a guess, made by putting other elements into another crystal's structure, and relaxing or resizing it with learned potentials", "space_group": "Fm-3m", "cell": {"a": 10.368}, "sites": [["Fe", "32f", 0.3768, 0.3768, 0.3768], ["Ru", "4a", 0, 0, 0], ["S", "8c", 0.25, 0.25, 0.25], ["S", "24e", 0.2329, 0, 0]]}}, "values": {"formation_energy_eV_per_atom": -0.487, "energy_above_hull_meV_per_atom": 31, "cohesive_energy_eV_per_atom": 4.44, "band_gap_eV": 0.0, "states_at_fermi_level_per_eV_per_atom": 0.34, "unenhanced_sommerfeld_coefficient_mJ_per_K2_per_mol_of_atoms": 0.81, "density_g_per_cm3": 4.83, "volume_Å3_per_atom": 16.25, "magnetic_order": "antiferromagnetic", "kind_of_order_is_decided_in_this_method": true, "net_moment_μB_per_formula_unit": 0.0, "dimensions_of_bonding": 3, "is_polar": false, "nearest_neighbours_Å": {"Fe–S": 2.26, "Ru–S": 2.43}, "neighbours": {"Fe": "4 S (1 at 2.26 and 3 at 2.33 Å) and 3 Fe at 2.57 Å [FeS₄ tetrahedron, angles 106 to 113°]", "Ru": "6 S at 2.43 Å [RuS₆ octahedron]", "S1": "4 Fe at 2.26 Å", "S2": "4 Fe at 2.33 Å and 1 Ru at 2.43 Å"}, "lowest_mixture_of_other_formulas": [{"formula": "FeS", "space_group": "P4/nmm", "share_of_atoms": 0.941, "formation_energy_eV_per_atom": -0.55, "structure_is_from": "the Materials Project"}, {"formula": "Ru", "share_of_atoms": 0.059}], "energy_above_that_mixture_meV_per_atom": 31}, "notes_on_the_results": {"notes": ["DFT reaches this structure both by itself and after a learned potential has taken the relaxation's first steps. No distortion of lower symmetry was looked for, except any that an order of spins or orbitals brings, so the crystal may be unstable against one.", "Through its 4 S, Fe shares edges with 3 Fe, and corners with 6 Fe (Fe–S–Fe 102 to 109°) and 3 Ru. Through its 6 S, Ru shares corners with 24 Fe.", "The formation energy is relative to ferromagnetic bcc Fe, hcp Ru and orthorhombic S₈.", "The relaxed crystal is itself among the listed phases, one built by analogy with a form of Co₈RuS₈.", "In its magnetic order, a distortion strains the crystal by up to 2.8% and shifts atoms by up to 0.09 Å, which is averaged out in the structure that is given. Before that averaging, Fe has 4 S at 2.25 to 2.35 Å."]}, "run_times": {"relaxation_and_ground_state": ["The learned potential PET-OMat, first guess at the structure, which DFT may not use (17 atoms): 9 s on 4 vCPUs (AMD EPYC).", "r²SCAN single point, 4 runs (17 atoms): from 14 s (6×6×6 k-mesh, light settings) to 31 s (6×6×6 k-mesh, spin-polarised, light settings) on 4 vCPUs (Intel Xeon), summing to 97 s.", "r²SCAN single point, 20 runs (spin-polarised): from 11 s (17 atoms, 6×6×6 k-mesh, light settings) to 2.0 min (34 atoms, 108 k-points, light settings) on 16 vCPUs, summing to 15 min.", "r²SCAN relaxation, 8 runs (spin-polarised): from 13 s (17 atoms, 5×5×5 k-mesh, 4 steps) to 1.9 min (34 atoms, 64 k-points, 7 steps) on 16 vCPUs, summing to 4.8 min.", "r²SCAN single point, 2 runs (17 atoms, spin-polarised): 47 s (4×4×4 k-mesh) and 63 s (6×6×6 k-mesh, light settings) on 4 vCPUs (Intel Xeon).", "r²SCAN single point, 2 runs (17 atoms, 6×6×6 k-mesh, spin-polarised, light settings): 23 to 89 s each on 16 vCPUs (Intel Xeon).", "r²SCAN single point with band energies (34 atoms, 192 k-points, bands at 100 k-points, spin-polarised): 2.0 min on 16 vCPUs (AMD EPYC).", "Together these used 6.5 vCPU-hours."]}}